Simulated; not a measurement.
{"formula": "ScCu8In3", "space_group": "R3m", "property": "plasma frequency and Fermi velocity", "method": {"name": "r²SCAN", "program": "The DFT code and BoltzTraP2 26.3.1", "known_error": "In our tests on 28 metals, its plasma frequencies missed the measured ones by 13% in the median and were mostly too high, most of all in the magnets Fe and FeSn, at 1.7 and 2.6 times the measured."}, "notes": ["BoltzTraP2 interpolated the bands from 396 irreducible k-points. The sums over the Fermi surface are at 300 K, without spin–orbit coupling. The plasma frequency is Drude's, unscreened. All electrons are taken to have one mean free path λ, which isn't calculated. Correlations that make electrons heavier are left out."], "values": {"plasma_frequency_eV": 3.9, "rms_fermi_velocity_1e5_m_per_s": 6.89, "resistivity_times_mean_free_path_1e-16_ohm_m2": 23.2, "lowest_plasma_frequency_eV": 3.63, "highest_plasma_frequency_eV": 4.03, "resistivity_times_mean_free_path_along_best_axis_1e-16_ohm_m2": 22.1, "resistivity_times_mean_free_path_along_worst_axis_1e-16_ohm_m2": 26.0}, "structure": {"cell": {"a": 4.971, "c": 24.454}, "sites": [["Sc", "3a", 0, 0, 0], ["Cu", "3a", 0, 0, 0.1868], ["Cu", "3a", 0, 0, 0.687], ["Cu", "9b", 0.1669, 0.8331, 0.2704], ["Cu", "9b", 0.1666, 0.8334, 0.7701], ["In", "3a", 0, 0, 0.3736], ["In", "3a", 0, 0, 0.4987], ["In", "3a", 0, 0, 0.8759]], "relaxed_in": "r²SCAN", "starting_structure": "a calculated one from the Alexandria database"}, "ground_state": {"method": "r²SCAN", "program": "dft", "energy_above_hull_meV_per_atom": 5, "magnetic_order": "none"}, "notes_on_the_results": {"notes": ["The plasma frequency is 4.03 eV in the ab plane and 3.63 along c, with a root mean square of 3.90. On their own k-mesh, these sums have 0.18 states per eV and atom at the Fermi level.", "The resistivity times λ is 22.1 × 10⁻¹⁶ Ω m² in the ab plane and 26.0 along c, with a harmonic mean of 23.2."]}, "run_times": {"this_property": ["r²SCAN single point with band energies (12 atoms, 256 k-points, bands at 58 k-points): 41 s on 4 vCPUs (AMD EPYC).", "r²SCAN single point with band energies, 4 runs (12 atoms, 256 k-points): from 17 s (bands at 132 k-points) to 38 s (bands at 320 k-points) on 16 vCPUs (AMD EPYC), summing to 2.1 min.", "BoltzTraP2, band interpolation and Boltzmann transport, 3 runs (12 atoms): from 6 s (3 bands, 58 irreducible k-points) to 8 s (4 bands, 396 irreducible k-points) on 4 vCPUs (AMD EPYC), summing to 20 s.", "Together these used 38 vCPU-minutes."]}}